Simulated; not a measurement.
{"fragment": "CH", "formula": "CH", "face": "NiSi₂(111)", "about": "Part of a network of reactions for the thermal atomic layer deposition of NiSi2 on itself. The slab was cut from the crystal at rev-vdW-DF2's lattice (a = 5.437 Å), and is 10.9 Å thick, with its lowest 50% of atoms held and Si outermost. In rev-vdW-DF2 it had the lowest surface energy of 18 endings of 9 low-index faces that aren't polar, each in its smallest cell, at chemical potentials midway between those of the film's equilibria with its two neighbouring solids. In rev-vdW-DF2's tests of this slab with Cl, CO and an adatom, a finer k-mesh than the energies' moved an energy of adsorption by up to 0.02 eV (2.5%), a wider cell (where the site was the same) by 0.009 eV (1.1%), and more held layers by 0.01 eV (1.2%), where the percentages are of those energies' mean size.", "method": "Plane-wave PAW DFT. rev-vdW-DF2 made the structures and vibrations, from starts that learned potentials proposed, and r²SCAN+rVV10, optB88-vdW and RPBE are single points on those structures. optB88-vdW is close kin to rev-vdW-DF2, so their agreement shows little, and RPBE has no dispersion, so it binds large fragments too weakly. A star marks what is adsorbed. Each fragment is alone in its cell on a clean face, where a film that grows is crowded and rough. Energies are electronic, with no zero-point energy unless they say so. The slab is Ni36Si72, with its lowest 54 atoms held, in a cell of 1.15 nm² by 25 Å, with a dipole correction. Its k-mesh is 2×2 shifted for structures and 3×3 shifted for energies, which are extrapolated from a Gaussian smearing of 0.2 eV. Each energy had a search for lower electronic states. rev-vdW-DF2's also tested for a magnet, and the other methods have spin only where it found one. Free molecules and solids were relaxed in rev-vdW-DF2 too, in cells and meshes of their own, and each method has one cutoff for them and the slab. Atoms count as bonded within 1.22 times the sum of their covalent radii plus 0.1 Å, and hollows of different stacking aren't told apart. Wavenumbers are with the slab held still, so by the reduced mass the stretch of a bond to one of its atoms is too low, by up to about half where that atom is much the lighter.", "search": "The learned potential PET-MAD relaxed 32 starts, which were made by docking it at random sites. It then tried 16 changes to the lowest. Another learned potential relaxed 48 more starts. DFT relaxed 2 of the proposed structures.", "known_errors": ["Against 9 binding energies of H, O and small molecules on Ru, Rh and Ir, derived from measurements, the mean absolute error was 0.33 eV (29% of the mean size) in rev-vdW-DF2, 0.49 (43%) in r²SCAN+rVV10, 0.33 (29%) in optB88-vdW and 0.29 (25%) in RPBE. In rev-vdW-DF2, all of them were too strong. RPBE's error is mostly that of NH₃ and two alkanes, which it binds too weakly or not at all. In rev-vdW-DF2, 7 differences between them of over 0.2 eV (0.61 on average) were 25% off, and 100% had the right sign. So rev-vdW-DF2 missed our pass mark (0.2 eV and 25%, with differences under 50% off and 85% right in sign). Trends between faces are barely tested. No measured case had a halogen, a precursor or a large ligand, or was on Mo or a compound.", "A random 75 early fragments were searched again, about three times as hard and from another seed. In rev-vdW-DF2 that found a state over 0.1 eV lower (3% of a mean formation energy) in 6 of them, by at most 0.8 eV. The larger ones among them had had about 50 to 65 starts on PET-MAD, where later ones have 112."], "formation_energy_eV": {"reaction": "CH4(g) → CH* + 1.5 H2(g)", "rev-vdW-DF2": 1.87, "r²SCAN+rVV10": 2.12, "optB88-vdW": 1.8, "RPBE": 2.16, "range": "0.36 eV, 18% of their mean size (0.32 eV without RPBE)", "signs": "agree"}, "in_rev-vdW-DF2": {"bonded": "C to 1 Ni and 2 Si", "bonds_to_the_slab_Å": {"C1–Si(s)": [1.9, 1.9], "C1–Ni(s)": [2.07]}, "own_bonds_Å": {"C1–H2": 1.1}, "bader_charge_e": -1.45, "bader_charges_e": {"C1": -1.5, "H2": 0.05}, "work_function_eV": {"clean": 4.74, "with_it": 4.74}, "d_band_centre_of_the_bonded_atoms_when_clean_eV": -2.67, "largest_move_of_a_slab_atom_Å": 0.37, "wavenumbers_cm-1": "317 540 544 747 905 3013", "poses_and_their_eV_above_it_on_the_structures_mesh": [["C to 1 Ni and 2 Si", 0.0], ["C to 2 Ni and 2 Si", 0.73]], "structure_Å": "C1 0.00 0.00 1.03; H2 -0.58 -0.33 1.90; Ni(s) -0.67 -0.39 -0.89; Si(s) -0.38 1.68 0.23; Si(s) 1.27 -1.17 0.23"}, "run_times": ["a search for a fragment's poses with the learned potential PET-MAD (110 atoms): 177 s on 16 vCPUs (AMD EPYC).", "relaxations with a learned potential, and not DFT (110 atoms): 6 s on one shared H100.", "rev-vdW-DF2 relaxation of a slab, 3 runs (108 to 110 atoms): 33 to 102 s each on 16 vCPUs (AMD EPYC).", "rev-vdW-DF2 single point on a slab, with a search for lower electronic states, 3 runs (108 to 110 atoms): 17 to 551 s each on 16 vCPUs (AMD EPYC).", "r²SCAN+rVV10 single point on a slab, with a search for lower electronic states, 2 runs (108 to 110 atoms): 141 to 173 s each on 16 vCPUs (AMD EPYC).", "optB88-vdW single point on a slab, with a search for lower electronic states, 2 runs (108 to 110 atoms): 29 to 84 s each on 16 vCPUs (AMD EPYC).", "RPBE single point on a slab, with a search for lower electronic states, 2 runs (108 to 110 atoms): 36 to 48 s each on 16 vCPUs (AMD EPYC).", "rev-vdW-DF2 force constants of an adsorbate by finite differences in the DFT code (110 atoms): 219 s on 16 vCPUs (AMD EPYC)."]}